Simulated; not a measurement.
{"formula": "Rh5PdPt6", "space_group": "Immm", "property": "magnetic ground state among collinear orders", "method": {"name": "r²SCAN", "program": "dft", "known_error": "On metals with no moment on V to Ni or in an f shell in our tests, it told rightly whether a magnet has a net moment or is an antiferromagnet in 4 of 7, gave moments to 7 of 18 that have no magnetic order, and made weak magnets' moments several times too large. Its competing phases and elements may have used any of our builds. Put on one zero, their energies agreed within 0.13 meV per atom in nine of ten, but about one magnetic run in fifty ended in another state."}, "notes": ["The moments are spins alone, and a site's is that within a sphere whose radius is about 0.4 of its atom's shortest bond.", "A label such as Rh1 counts that element's sites, in the structure's order.", "The values with spin–orbit coupling rest on a further run, with no atom moved and the spins started along c. All the others leave it out.", "The polarisation is averaged over about 0.1 eV.", "The magnetic orders were compared without spin–orbit coupling, which is strong on Rh, and can change which is lowest.", "r²SCAN can give a metal moments that are too large, or that the real one lacks, and can choose the wrong order."], "caution": "Some of these results are doubtful; see the notes after them.", "values": {"magnetic_order": "ferromagnetic", "kind_of_order_is_decided_in_this_method": true, "net_moment_μB_per_formula_unit": 6.17, "magnetisation_T": 0.41, "site_moments_μB": {"Rh1": 0.82, "Rh2": 0.81, "Rh3": 0.72, "Pd": 0.26, "Pt1": 0.38, "Pt2": 0.37}, "spin_polarisation_at_fermi_level_percent": 22, "with_spin_orbit": {"sizes_of_spin_moments_μB": {"Rh": {"from": 0.31, "to": 0.46}, "Pd": 0.14, "Pt": 0.18}, "net_spin_moment_μB_per_formula_unit": 3.09}, "without_it_on_the_same_k_points": {"sizes_of_spin_moments_μB": {"Rh": 0.76, "Pd": 0.24, "Pt": 0.36}, "net_spin_moment_μB_per_formula_unit": 6.05}, "list_of_orders": [{"order": "parallel spins", "energy_meV_per_magnetic_atom": 0}, {"order": "no moments", "energy_meV_per_magnetic_atom": 17.2}]}, "structure": {"cell": {"a": 3.874, "b": 7.816, "c": 11.644}, "sites": [["Rh", "2a", 0, 0, 0], ["Rh", "4i", 0, 0, 0.331], ["Rh", "4j", 0.5, 0, 0.168], ["Pd", "2d", 0.5, 0, 0.5], ["Pt", "4h", 0, 0.2527, 0.5], ["Pt", "8l", 0, 0.2486, 0.167]], "relaxed_in": "r²SCAN", "starting_structure": "a calculated one from the Alexandria database"}, "ground_state": {"method": "r²SCAN", "program": "dft", "energy_above_hull_meV_per_atom": 12}, "notes_on_the_results": {"notes": ["By their coarse meshes of k-points, the list's energies can be several meV off.", "This is the lowest state found from 13 collinear starts. The list's distances and energies, per Rh, are from rougher runs with fewer k-points, on the structure relaxed from parallel spins. With the two compared states relaxed and with the full k-points, the best other state lies 10.1 meV per Rh higher."]}}